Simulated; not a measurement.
{"formula": "K3NaSn3Se8", "space_group": "P4/nbm", "property": "an insulator's quasiparticle gap, as photoemission measures it", "method": {"name": "a repeat of G₀W₀, starting from the crystal as relaxed in r²SCAN+rVV10", "program": "VASP 6.6.1", "settings": {"start": "r²SCAN"}, "as_run": ["VASP couldn't repeat G₀W₀ from r²SCAN. Its runs for the basis gave no result. GW on this cell needed more memory than we give it."], "the_first_calculation_in_general": "One step of many-body perturbation theory corrects a starting functional's band edges for screened exchange and correlation. Excitons, phonons and spin–orbit coupling, which usually lower absorption edges, are left out. Started from r²SCAN it averaged 0.1 eV above 24 simple solids' measured gaps, and started from HSE06 0.3, scattering by 0.2. From r²SCAN, shallow filled d levels left gaps too narrow, by 1.4 eV in CuCl and 0.5 in ZnO, probably partly because our basis is incomplete. Our DFT code calculates the quasiparticle levels. Our own scripts extrapolate them in plane waves and k-points, interpolate the corrections onto the crystal's denser bands, and for heavy atoms may estimate spin–orbit coupling from its effect in r²SCAN."}, "values": {}, "structure": {"origin_choice": 2, "cell": {"a": 8.1, "c": 13.712}, "sites": [["K", "2a", 0.25, 0.25, 0], ["K", "4g", 0.25, 0.25, 0.2743], ["Na", "2c", 0.75, 0.25, 0], ["Sn", "2d", 0.75, 0.25, 0.5], ["Sn", "4h", 0.75, 0.25, 0.2445], ["Se", "8m", 0.0671, 0.9329, 0.145], ["Se", "8m", 0.0837, 0.9163, 0.6232]], "relaxed_in": "r²SCAN+rVV10", "starting_structure": "a measured one from the Crystallography Open Database"}, "notes_on_the_results": {"notes": ["VASP couldn't repeat G₀W₀ from r²SCAN. Its runs for the basis gave no result. GW on this cell needed more memory than we give it.", "On its main run's k-points VASP gives 2.84 eV and our DFT code 2.80. VASP's figure is set aside, since the two codes' PAW files differ in so small a basis."]}, "run_times": {"this_calculation": ["VASP, G₀W₀@r²SCAN quasiparticle energies with their ground state, 2 runs (30 atoms, 1 k-point): 36 min (2,520 bands, 105 eV screening cutoff) and 47 min (2,340 bands, 100 eV screening cutoff) on 60 vCPUs.", "VASP, G₀W₀@r²SCAN quasiparticle energies with their ground state, out of memory (30 atoms, 1 k-point, 165 eV screening cutoff): 3.4 min on 60 vCPUs (Intel Xeon).", "Together these used 86 vCPU-hours."]}}